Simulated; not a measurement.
{"formula": "YBS3", "space_group": "P2_1/c", "property": "spin–orbit splittings at the band edges", "method": {"name": "r²SCAN with spin–orbit coupling", "program": "dft", "known_error": "In our tests on 11 semiconductors with no atom heavier than tellurium, r²SCAN's split-off energies were typically 5% under the measured ones (in Carrier and Wei, arXiv:cond-mat/0403409), while its gaps are usually too narrow, and its spin splittings have had only one test against measurement (Sakano et al., arXiv:1205.3005)."}, "notes": ["The bands, and so the gap, were made self-consistent with spin–orbit coupling, with no atom moved.", "The crystal has an inversion, which with time reversal keeps every level twofold, so no band's spins are split.", "Coordinates of k are in the reciprocal axes of the conventional cell.", "The remaining notes are on the crystal's structure and ground state.", "The gap in r²SCAN is typically 20 to 30% too narrow, by our tests."], "structure": {"cell": {"a": 6.262, "b": 7.133, "c": 10.463, "beta": 124.07}, "sites": [["Y", "4e", 0.2028, 0.1282, 0.2474], ["B", "4e", 0.1972, 0.6521, 0.0936], ["S", "4e", 0.0617, 0.1973, 0.9321], ["S", "4e", 0.2756, 0.6855, 0.9523], ["S", "4e", 0.3843, 0.0041, 0.7551]], "relaxed_in": "r²SCAN", "starting_structure": "a calculated one from the Alexandria database"}, "values": {"r²SCAN_gap_without_the_coupling_eV": 2.27, "r²SCAN_gap_with_the_coupling_eV": 2.27, "valence_top_at": "near k = (0.33, 0, 0.04)", "conduction_bottom_at": "near k = (0.5, 0.46, 0)", "valence_spin_splitting_meV": 0, "valence_spin_splitting_coefficient_α_eV_Å": 0, "conduction_spin_splitting_meV": 0, "conduction_spin_splitting_coefficient_α_eV_Å": 0}, "ground_state": {"method": "r²SCAN", "program": "dft", "energy_above_hull_meV_per_atom": 28, "magnetic_order": "none"}, "notes_on_the_results": {"notes": ["Without the coupling, neither edge is a threefold level that lies clear of the other bands, so no split-off energy is given."]}, "run_times": {"this_property": ["r²SCAN+SOC single point with band energies (20 atoms, 24 k-points, with a search for the band edges over many further k-points): 16 s on 16 vCPUs (AMD EPYC)."]}}